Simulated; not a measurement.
{"formula": "Sc3Mg2Ru", "space_group": "P4/mmm", "property": "electric field gradients and quadrupole couplings", "method": {"name": "r²SCAN", "program": "dft", "known_error": "In our tests on 74 crystals, 83 quadrupole couplings of various elements lay typically 10% from the measured ones, and within 25% four times in five, though small ones can be far off."}, "notes": ["The gradients are for atoms at rest. Vzz is the tensor's principal value of largest size. A coupling is the size of eQVzz/h, for the isotope's tabulated quadrupole moment Q (Stone, IAEA, INDC(NDS)-0833, 2021). A site's number counts its element's sites in the structure's order."], "caution": "Some of these results are doubtful; see the notes after them.", "structure": {"cell": {"a": 3.253, "c": 12.044}, "sites": [["Sc", "1a", 0, 0, 0], ["Sc", "2g", 0, 0, 0.3745], ["Mg", "2h", 0.5, 0.5, 0.1821], ["Ru", "1d", 0.5, 0.5, 0.5]], "relaxed_in": "r²SCAN", "starting_structure": "a calculated one from the Alexandria database"}, "values": {"sites": {"Sc1": {"Vzz_1e21_V_per_m2": -0.61, "asymmetry": 0.0, "Vzz_axis": "along c", "isotope": "45Sc", "quadrupole_coupling_size_MHz": 3.23, "highest_NQR_line_MHz": 0.692}, "Sc2": {"Vzz_1e21_V_per_m2": 1.58, "asymmetry": 0.0, "Vzz_axis": "along c (towards a neighbouring Sc)", "isotope": "45Sc", "quadrupole_coupling_size_MHz": 8.39, "highest_NQR_line_MHz": 1.8}, "Mg": {"Vzz_1e21_V_per_m2": -0.3, "asymmetry": 0.0, "isotope": "25Mg", "quadrupole_coupling_size_MHz": 1.44, "highest_NQR_line_MHz": 0.432}, "Ru": {"Vzz_1e21_V_per_m2": 4.37, "asymmetry": 0.0, "isotope": "101Ru", "quadrupole_coupling_size_MHz": 48.6, "highest_NQR_line_MHz": 14.6}}}, "ground_state": {"method": "r²SCAN", "program": "dft", "energy_above_hull_meV_per_atom": 0, "magnetic_order": "none"}, "notes_on_the_results": {"notes": ["At Mg and Ru, a coarser mesh of k-points may change the gradient by up to a quarter, or by 0.04 × 10²¹ V/m² where it is small."]}, "run_times": {"this_property": ["r²SCAN single point with electric field gradients (6 atoms, 3,240 k-points): 10 s on 16 vCPUs (AMD EPYC).", "r²SCAN single point with electric field gradients (6 atoms, 1,452 k-points): 17 s on 4 vCPUs (AMD EPYC).", "Together these used 3.8 vCPU-minutes."]}}